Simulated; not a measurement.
{"material": "monolayer antimonene on PdBi₂", "family": "contacts to monolayer semiconductors", "design": {"channel": "antimonene", "contact": "PdBi2", "face": null}, "system": "monolayer antimonene on PdBi₂", "channel": "antimonene", "contact": "PdBi₂", "contact_structure": "β", "contact_face": "(001)", "method": "One unstrained sheet on a slab of the contact, relaxed in r²SCAN+rVV10 by our DFT code, with 0.1 eV of Gaussian smearing, from a structure that the learned potential PET-MAD had chosen and relaxed. The free sheet's HSE06 band edges, with spin–orbit shifts from r²SCAN in VASP, are placed by the electrostatic potential at the sheet's innermost atoms. The values are the cells' weighted mean.", "check_against_measurements": {"summary": "Against published spectra of 18 monolayers on clean conductors (such as those of Bruix et al.), hole barriers were 0.20 eV off (root mean square, and 0.64 at worst), and the change from one channel to another 0.13 eV off, while three monolayer transistors' electron barriers (Xing et al. and Liu et al.) were 0.16 to 0.63 eV under the calculated ones. The change from one contact to another is much less sure: in those spectra it was 0.23 eV off, no better than predicting no change (0.20), and in devices, mostly of thicker flakes that were calculated as one sheet, it was 0.34 eV off against 0.42, a gain that rests on one laboratory's series, with only 5 of 14 large calculated changes measured at half their size or more. One more measured contact gave no result, as its relaxation didn't settle. A later comparison, with one spectrum each of MoSSe, WSSe, PtTe₂, phosphorene, arsenene and PbI₂ (such as that of Sakano et al.), was worse: their hole barriers were 0.38 eV off (0.73 for phosphorene), and a change of channel 0.41 eV, against 0.73 for predicting none. Beyond those, only the dichalcogenides of Mo and W, PtSe₂, InSe and GaSe were compared. The other properties, the metallic compounds and most of the other contacts weren't.", "properties": {"electron barrier": {"bar": "missed, with an error of 0.23 eV in a change of contact in spectra, against 0.20 for predicting no change, though it met the bar in devices and, over all the spectra, for a change of channel", "least_change_taken_as_resolved": "0.45 eV"}, "hole barrier": {"bar": "missed, with an error of 0.23 eV in a change of contact in spectra, against 0.20 for predicting no change, though it met the bar in devices and, over all the spectra, for a change of channel", "least_change_taken_as_resolved": "0.45 eV"}}, "failed": {"a barrier's change between two contacts, against spectra": "an error in a change of 0.23 eV, against a bar of 0.40 and 0.20 for predicting no change, though it beat that against devices"}}, "limits": "This is an ideal, clean and static contact to an undoped sheet, unlike a metal that is evaporated straight onto one. The free sheet's edges are moved rigidly, which leaves out the contact's screening of the gap and the mixing of their states. Barriers read from transistors can be far lower. Only pure Fe, Co and Ni have spin, and no charge density wave is looked for, though a contact's free top layer can relax into one. The sheet can shift one thin slab's work function by up to about 0.3 eV.", "definitions": "The electron barrier is the sheet's conduction edge less the Fermi level, and the hole barrier the Fermi level less its valence edge. The spacing is between the two facing planes of atoms. The work of separation parts the two without letting either relax.", "free_sheet": {"structure": "buckled honeycomb", "lattice_A": [4.071, 4.071], "ionisation_energy_eV": 4.9, "electron_affinity_eV": 3.431}, "values": {"electron_barrier_eV": 0.557, "hole_barrier_eV": 0.912, "work_function_of_slab_underside_eV": 3.823, "vacuum_level_change_on_adding_sheet_eV": 0.184, "rigid_work_of_separation_J_per_m2": 0.346, "spacing_between_outer_planes_A": 3.309}, "cells": [{"contact_thickness": "2 layers", "contact_strains": [0.0194, -0.0191], "area_A2": 215.25, "weight": 1, "values": {"electron_barrier_eV": 0.557, "hole_barrier_eV": 0.912, "work_function_of_slab_underside_eV": 3.823, "vacuum_level_change_on_adding_sheet_eV": 0.184, "rigid_work_of_separation_J_per_m2": 0.346, "spacing_between_outer_planes_A": 3.309}, "largest_force_eV_per_A": 0.026, "structure_from_learned_potential": {"cell_A": [[-2.035, 10.576, 0.0], [-20.353, 0.0, 0.0], [0.0, 0.0, 29.401]], "symbols": ["Sb", "Sb", "Sb", "Sb", "Sb", "Sb", "Sb", "Sb", "Sb", "Sb", "Sb", "Sb", "Sb", "Sb", "Sb", "Sb", "Sb", "Sb", "Sb", "Sb", "Sb", "Sb", "Sb", "Sb", "Sb", "Sb", "Sb", "Sb", "Sb", "Sb", "Bi", "Bi", "Bi", "Bi", "Bi", "Bi", "Bi", "Bi", "Bi", "Bi", "Bi", "Bi", "Bi", "Bi", "Bi", "Bi", "Bi", "Bi", "Bi", "Pd", "Pd", "Pd", "Pd", "Pd", "Pd", "Pd", "Pd", "Pd", "Pd", "Pd", "Pd", "Pd", "Pd", "Pd", "Pd", "Pd", "Pd", "Pd", "Bi", "Bi", "Bi", "Bi", "Bi", "Bi", "Bi", "Bi", "Bi", "Bi", "Bi", "Bi", "Bi", "Bi", "Bi", "Bi", "Bi", "Bi", "Bi", "Bi", "Bi", "Bi", "Bi", "Bi", "Bi", "Bi", "Bi", "Bi", "Bi", "Bi", "Bi", "Bi", "Bi", "Bi", "Bi", "Bi", "Bi", "Bi", "Pd", "Pd", "Pd", "Pd", "Pd", "Pd", "Pd", "Pd", "Pd", "Pd", "Pd", "Pd", "Pd", "Pd", "Pd", "Pd", "Pd", "Pd", "Pd", "Bi", "Bi", "Bi", "Bi", "Bi", "Bi", "Bi", "Bi", "Bi", "Bi", "Bi", "Bi", "Bi", "Bi", "Bi", "Bi", "Bi", "Bi", "Bi"], "positions_A": [[-32.364, 6.258, 20.565], [-30.272, 7.443, 22.124], [-34.419, 9.814, 20.59], [-32.346, 10.961, 22.213], [-36.468, 13.318, 20.723], [-34.356, 14.514, 22.255], [-28.271, 6.254, 20.433], [-26.268, 7.374, 22.157], [-30.347, 9.804, 20.501], [-28.293, 10.932, 22.152], [-32.395, 13.296, 20.552], [-30.287, 14.484, 22.088], [-24.177, 6.236, 20.554], [-22.231, 7.356, 22.345], [-26.238, 9.74, 20.545], [-24.246, 10.911, 22.247], [-28.249, 13.264, 20.476], [-26.251, 14.439, 22.165], [-20.144, 6.199, 20.762], [-18.098, 7.398, 22.385], [-22.137, 9.715, 20.715], [-20.141, 10.913, 22.394], [-24.159, 13.258, 20.595], [-22.212, 14.4, 22.369], [-16.105, 6.218, 20.701], [-14.016, 7.457, 22.228], [-18.113, 9.748, 20.739], [-16.047, 10.946, 22.332], [-20.136, 13.265, 20.753], [-18.125, 14.485, 22.401], [-19.189, 10.254, 17.217], [-15.826, 9.424, 17.211], [-12.426, 8.929, 17.247], [-9.098, 8.23, 17.256], [-5.721, 7.873, 17.224], [-2.352, 7.187, 17.19], [-19.472, 6.756, 17.096], [-16.18, 6.149, 16.958], [-12.951, 5.567, 17.136], [-9.6, 5.044, 17.154], [-6.236, 4.622, 17.321], [-2.907, 3.977, 17.188], [-19.907, 3.406, 17.285], [-16.57, 2.806, 17.132], [-13.193, 2.1, 17.219], [-9.936, 1.593, 17.058], [-6.642, 1.132, 17.15], [-3.397, 0.675, 17.044], [-0.088, 0.11, 17.157], [-20.98, 8.808, 15.443], [-17.862, 8.458, 15.445], [-14.217, 7.646, 15.407], [-11.138, 7.069, 15.459], [-7.557, 6.442, 15.494], [-4.407, 5.902, 15.478], [-0.905, 5.191, 15.426], [-18.162, 4.663, 15.397], [-14.547, 3.882, 15.406], [-11.517, 3.662, 15.44], [-7.977, 3.202, 15.508], [-4.944, 2.791, 15.503], [-1.366, 2.139, 15.456], [-18.634, 1.58, 15.426], [-15.047, 0.813, 15.42], [-11.938, 0.119, 15.438], [-10.399, 10.069, 15.481], [-7.327, 9.612, 15.478], [-3.74, 8.985, 15.447], [-19.185, 10.221, 13.632], [-15.822, 9.415, 13.634], [-12.406, 8.952, 13.621], [-9.095, 8.252, 13.652], [-5.733, 7.848, 13.686], [-2.363, 7.169, 13.684], [-19.452, 6.764, 13.73], [-16.148, 6.111, 13.782], [-12.905, 5.574, 13.682], [-9.568, 5.041, 13.767], [-6.255, 4.57, 13.623], [-2.94, 3.948, 13.712], [-19.942, 3.395, 13.552], [-16.577, 2.798, 13.691], [-13.186, 2.107, 13.602], [-9.912, 1.633, 13.817], [-6.631, 1.13, 13.775], [-3.38, 0.629, 13.845], [-0.1, 0.081, 13.693], [-15.158, 0.835, 10.493], [-11.837, 0.278, 10.493], [-10.552, 10.298, 10.493], [-7.231, 9.741, 10.493], [-3.91, 9.184, 10.493], [-20.942, 8.628, 10.493], [-17.622, 8.071, 10.493], [-14.301, 7.514, 10.493], [-10.98, 6.958, 10.493], [-7.659, 6.401, 10.493], [-4.338, 5.844, 10.493], [-1.018, 5.288, 10.493], [-18.05, 4.731, 10.493], [-14.729, 4.175, 10.493], [-11.408, 3.618, 10.493], [-8.088, 3.061, 10.493], [-4.767, 2.505, 10.493], [-1.446, 1.948, 10.493], [-18.478, 1.392, 10.493], [-19.068, 10.019, 8.732], [-15.747, 9.463, 8.732], [-12.426, 8.906, 8.732], [-9.105, 8.349, 8.732], [-5.785, 7.793, 8.732], [-2.464, 7.236, 8.732], [-19.496, 6.679, 8.732], [-16.175, 6.123, 8.732], [-12.855, 5.566, 8.732], [-9.534, 5.01, 8.732], [-6.213, 4.453, 8.732], [-2.892, 3.896, 8.732], [-19.925, 3.34, 8.732], [-16.604, 2.783, 8.732], [-13.283, 2.226, 8.732], [-9.962, 1.67, 8.732], [-6.642, 1.113, 8.732], [-3.321, 0.557, 8.732], [0.0, 0.0, 8.732], [-15.158, 0.835, 7.0], [-11.837, 0.278, 7.0], [-10.552, 10.298, 7.0], [-7.231, 9.741, 7.0], [-3.91, 9.184, 7.0], [-20.942, 8.628, 7.0], [-17.622, 8.071, 7.0], [-14.301, 7.514, 7.0], [-10.98, 6.958, 7.0], [-7.659, 6.401, 7.0], [-4.338, 5.844, 7.0], [-1.018, 5.288, 7.0], [-18.05, 4.731, 7.0], [-14.729, 4.175, 7.0], [-11.408, 3.618, 7.0], [-8.088, 3.061, 7.0], [-4.767, 2.505, 7.0], [-1.446, 1.948, 7.0], [-18.478, 1.392, 7.0]]}, "structure_after_dft": {"cell_A": [[-2.035, 10.576, 0.0], [-20.353, 0.0, 0.0], [0.0, 0.0, 29.401]], "symbols": ["Sb", "Sb", "Sb", "Sb", "Sb", "Sb", "Sb", "Sb", "Sb", "Sb", "Sb", "Sb", "Sb", "Sb", "Sb", "Sb", "Sb", "Sb", "Sb", "Sb", "Sb", "Sb", "Sb", "Sb", "Sb", "Sb", "Sb", "Sb", "Sb", "Sb", "Bi", "Bi", "Bi", "Bi", "Bi", "Bi", "Bi", "Bi", "Bi", "Bi", "Bi", "Bi", "Bi", "Bi", "Bi", "Bi", "Bi", "Bi", "Bi", "Pd", "Pd", "Pd", "Pd", "Pd", "Pd", "Pd", "Pd", "Pd", "Pd", "Pd", "Pd", "Pd", "Pd", "Pd", "Pd", "Pd", "Pd", "Pd", "Bi", "Bi", "Bi", "Bi", "Bi", "Bi", "Bi", "Bi", "Bi", "Bi", "Bi", "Bi", "Bi", "Bi", "Bi", "Bi", "Bi", "Bi", "Bi", "Bi", "Bi", "Bi", "Bi", "Bi", "Bi", "Bi", "Bi", "Bi", "Bi", "Bi", "Bi", "Bi", "Bi", "Bi", "Bi", "Bi", "Bi", "Bi", "Pd", "Pd", "Pd", "Pd", "Pd", "Pd", "Pd", "Pd", "Pd", "Pd", "Pd", "Pd", "Pd", "Pd", "Pd", "Pd", "Pd", "Pd", "Pd", "Bi", "Bi", "Bi", "Bi", "Bi", "Bi", "Bi", "Bi", "Bi", "Bi", "Bi", "Bi", "Bi", "Bi", "Bi", "Bi", "Bi", "Bi", "Bi"], "positions_A": [[-32.405, 6.34, 20.431], [-30.316, 7.515, 21.985], [-34.456, 9.875, 20.417], [-32.393, 11.035, 22.03], [-36.522, 13.393, 20.536], [-34.426, 14.582, 22.082], [-28.296, 6.32, 20.329], [-26.289, 7.431, 22.038], [-30.362, 9.879, 20.38], [-28.311, 10.996, 22.028], [-32.435, 13.39, 20.417], [-30.319, 14.539, 21.952], [-24.252, 6.278, 20.38], [-22.258, 7.371, 22.12], [-26.292, 9.774, 20.413], [-24.261, 10.923, 22.058], [-28.306, 13.302, 20.338], [-26.274, 14.473, 21.962], [-20.163, 6.224, 20.558], [-18.165, 7.447, 22.212], [-22.185, 9.722, 20.504], [-20.168, 10.937, 22.129], [-24.202, 13.257, 20.407], [-22.257, 14.43, 22.146], [-16.142, 6.278, 20.581], [-14.059, 7.542, 22.076], [-18.1, 9.769, 20.545], [-16.075, 11.028, 22.133], [-20.162, 13.317, 20.557], [-18.17, 14.525, 22.228], [-19.384, 10.286, 17.274], [-15.875, 9.302, 17.04], [-12.331, 8.84, 17.284], [-9.153, 8.23, 17.272], [-5.686, 7.895, 17.089], [-2.231, 7.134, 17.208], [-19.365, 6.774, 17.04], [-16.023, 6.012, 16.946], [-12.852, 5.375, 17.096], [-9.582, 4.981, 17.134], [-6.277, 4.749, 17.276], [-2.948, 3.955, 17.184], [-19.932, 3.426, 17.261], [-16.541, 2.81, 17.162], [-13.162, 1.866, 17.194], [-9.899, 1.522, 17.092], [-6.648, 1.153, 17.109], [-3.472, 0.717, 17.001], [-0.164, 0.107, 17.063], [-21.0, 8.731, 15.352], [-18.063, 8.662, 15.41], [-13.997, 7.536, 15.422], [-11.006, 6.973, 15.384], [-7.742, 6.496, 15.411], [-4.227, 5.848, 15.403], [-0.956, 5.197, 15.372], [-18.195, 4.623, 15.389], [-14.399, 3.694, 15.39], [-11.397, 3.393, 15.376], [-8.025, 3.16, 15.409], [-5.058, 2.91, 15.463], [-1.319, 2.232, 15.397], [-18.582, 1.671, 15.37], [-15.358, 0.909, 15.39], [-11.718, -0.034, 15.391], [-10.493, 10.064, 15.397], [-7.476, 9.562, 15.433], [-3.585, 8.805, 15.372], [-19.295, 10.258, 13.489], [-15.863, 9.323, 13.763], [-12.365, 8.811, 13.505], [-9.138, 8.266, 13.528], [-5.703, 7.849, 13.732], [-2.272, 7.112, 13.526], [-19.364, 6.768, 13.721], [-16.037, 6.04, 13.862], [-12.848, 5.385, 13.667], [-9.581, 4.96, 13.668], [-6.281, 4.643, 13.581], [-2.959, 3.891, 13.626], [-19.926, 3.425, 13.465], [-16.543, 2.845, 13.604], [-13.177, 1.898, 13.572], [-9.863, 1.535, 13.676], [-6.606, 1.147, 13.732], [-3.386, 0.578, 13.928], [-0.123, 0.076, 13.683], [-15.158, 0.835, 10.636], [-11.837, 0.278, 10.636], [-10.552, 10.298, 10.636], [-7.231, 9.741, 10.636], [-3.91, 9.184, 10.636], [-20.942, 8.628, 10.636], [-17.622, 8.071, 10.636], [-14.301, 7.514, 10.636], [-10.98, 6.958, 10.636], [-7.659, 6.401, 10.636], [-4.338, 5.844, 10.636], [-1.018, 5.288, 10.636], [-18.05, 4.731, 10.636], [-14.729, 4.175, 10.636], [-11.408, 3.618, 10.636], [-8.088, 3.061, 10.636], [-4.767, 2.505, 10.636], [-1.446, 1.948, 10.636], [-18.478, 1.392, 10.636], [-19.068, 10.019, 8.877], [-15.747, 9.463, 8.877], [-12.426, 8.906, 8.877], [-9.105, 8.349, 8.877], [-5.785, 7.793, 8.877], [-2.464, 7.236, 8.877], [-19.496, 6.679, 8.877], [-16.175, 6.123, 8.877], [-12.855, 5.566, 8.877], [-9.534, 5.01, 8.877], [-6.213, 4.453, 8.877], [-2.892, 3.896, 8.877], [-19.925, 3.34, 8.877], [-16.604, 2.783, 8.877], [-13.283, 2.226, 8.877], [-9.962, 1.67, 8.877], [-6.642, 1.113, 8.877], [-3.321, 0.557, 8.877], [0.0, 0.0, 8.877], [-15.158, 0.835, 7.125], [-11.837, 0.278, 7.125], [-10.552, 10.298, 7.125], [-7.231, 9.741, 7.125], [-3.91, 9.184, 7.125], [-20.942, 8.628, 7.125], [-17.622, 8.071, 7.125], [-14.301, 7.514, 7.125], [-10.98, 6.958, 7.125], [-7.659, 6.401, 7.125], [-4.338, 5.844, 7.125], [-1.018, 5.288, 7.125], [-18.05, 4.731, 7.125], [-14.729, 4.175, 7.125], [-11.408, 3.618, 7.125], [-8.088, 3.061, 7.125], [-4.767, 2.505, 7.125], [-1.446, 1.948, 7.125], [-18.478, 1.392, 7.125]]}}], "notes_on_the_results": {"notes": ["the contact's top layer has distorted, by up to 0.74 Å, as in a charge density wave that fits this cell or by the sheet's pull, while the slab's bottom was held flat, so the barriers and the step in the vacuum level include any change that this makes in the contact"]}, "run_times": ["starting structure from the learned potential PET-MAD (144 atoms): 116 s on 16 vCPUs (AMD EPYC).", "r²SCAN+rVV10 relaxation in our DFT code (144 atoms): 3,783 s on 60 vCPUs (AMD EPYC).", "r²SCAN+rVV10 single point in our DFT code (144 atoms): 368 s on 60 vCPUs (AMD EPYC).", "r²SCAN+rVV10 single points on the whole and its two parts in our DFT code (144 atoms): 319 s on 60 vCPUs (AMD EPYC)."]}